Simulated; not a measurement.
{"material": "amorphous Ga₇₂Zr₂₈ oxide", "family": "amorphous oxide semiconductors", "design": {"base": "Ga", "second": "Zr", "second_percent": 28, "third": null, "third_percent": 0, "fourth": null, "fourth_percent": 0}, "nominal_atomic_percent": {"Ga": 27.27, "O": 62.12, "Zr": 10.61}, "method": "One cell of this glass, which learned potentials quenched from the melt and DFT then relaxed. One cell's values scatter about the glass's. Springs kept the hot anions from pairing. So fast a quench leaves more disorder than a real glass has, and the composition may really crystallise or unmix. VASP then calculated the cells in r²SCAN+rVV10 at one k-point, without spin. A cell counts as relaxed if no force is over 0.15 eV/Å. A learned potential proposes how the ions follow a strain or a field, and directions in which it slides are pinned. That can leave one cell's modulus a fifth too high. The moduli are Voigt's averages, an upper bound. Neighbours are counted within 1.32 times the cation's usual distance to its three nearest anions, and their means are over the cations. The mean bond length averages each kind of bond's median. The formation energy is from the elements' crystals and molecules, whose runs had their own cutoff and k-meshes, with no correction. The electrons' responses are plain r²SCAN's. The spectrum is of independent electrons on a finer mesh, with the empty bands raised by HSE06's shift. Tauc's line is fitted where α is 30,000 to 200,000 per cm, and no gap is given where it ends well below the cells' lowest transitions. The index is at 633 nm, from ε∞ in a finite field, with that spectrum's dispersion.", "check_against_measurements": {"summary": "Against measurements on dense films and bulk glasses of oxides and oxynitrides, this method's mean error, and its root-mean-square error in a change, were: density 1% low and 5% (45 cases); Young's modulus 18% low and 21% (29 cases); index 1% high and 3% (34 cases); dielectric constant κ 3% low and 37% (76 cases); Tauc gap 13% low and 23% (31 cases, and 1 with no value). Over amorphous materials of all sorts, they were 1% high and 2% for 50 bond lengths, and 1% high and 13% for 53 coordination numbers. No formation energy or thermal conductivity was compared.", "properties": {"density": {"bar": "met", "least_change_taken_as_resolved": "12%"}, "Young's modulus": {"bar": "missed, with an error in a change of 21% (23% among films), against a bar of 11% and 64% for predicting no change", "least_change_taken_as_resolved": "26%"}, "refractive index": {"bar": "missed, with an error in a change of 4.1% among films, against a bar of 3.5% and 19% for predicting no change", "least_change_taken_as_resolved": "7%"}, "dielectric constant κ": {"bar": "missed, with an error in a change of 37% (45% among films), against a bar of 15% and 90% for predicting no change", "least_change_taken_as_resolved": "57%"}, "mean bond length": {"bar": "missed, with an error in a change of 2.7% among films, against a bar of 2% and 22% for predicting no change", "least_change_taken_as_resolved": "4%"}, "mean coordination number": {"bar": "missed, with an error in a change of 13% (15% among films), against a bar of 10% and 69% for predicting no change", "least_change_taken_as_resolved": "17%"}}}, "atoms_in_the_cell": {"Ga": 28, "O": 62, "Zr": 10}, "density_g_per_cm3": 5.422, "youngs_modulus_gpa": 126.512, "mean_coordination": 5.132, "mean_bond_length_angstrom": 1.985, "formation_energy_ev_per_atom": -2.479, "bulk_modulus_gpa": 117.903, "shear_modulus_gpa": 47.879, "failures": [], "structure_from_the_learned_potential": {"cubic_cell_side_angstrom": 10.605, "positions_angstrom": {"Ga": [[3.661, 1.911, 5.922], [5.359, 3.756, 10.101], [6.085, 6.843, 4.106], [2.957, 3.021, 1.883], [3.614, 7.517, 6.926], [3.134, 8.13, 1.294], [6.412, 8.51, 1.112], [3.287, 5.087, 4.623], [7.688, 8.907, 5.109], [0.65, 5.337, 6.287], [9.981, 0.178, 3.853], [8.822, 3.7, 1.151], [9.009, 6.636, 2.684], [4.721, 0.332, 0.172], [8.666, 7.124, 7.513], [4.966, 9.839, 5.918], [8.589, 3.031, 8.424], [10.47, 3.567, 3.62], [1.476, 10.008, 6.374], [2.629, 1.177, 8.667], [0.419, 2.149, 6.487], [4.995, 8.522, 9.142], [8.852, 9.686, 0.933], [3.473, 0.337, 3.083], [3.08, 4.457, 7.619], [6.115, 2.275, 2.204], [4.963, 5.605, 1.694], [8.403, 4.996, 5.377]], "O": [[4.563, 4.713, 8.66], [8.503, 7.852, 1.147], [6.75, 3.341, 8.717], [8.137, 1.157, 8.478], [10.377, 3.138, 7.928], [0.363, 3.734, 5.42], [5.36, 2.734, 6.628], [7.408, 5.896, 8.149], [2.532, 9.445, 2.638], [1.816, 6.267, 5.183], [3.033, 3.674, 5.864], [1.829, 1.208, 5.696], [0.532, 8.669, 7.562], [0.526, 1.866, 10.474], [10.589, 3.845, 1.793], [2.311, 3.941, 0.466], [8.032, 7.397, 4.057], [8.386, 8.823, 6.866], [1.504, 5.499, 7.929], [9.152, 4.11, 9.91], [3.472, 6.288, 0.728], [9.596, 6.107, 6.296], [6.145, 5.195, 0.251], [0.454, 9.591, 4.761], [2.861, 8.816, 5.765], [4.248, 0.568, 4.719], [8.014, 3.46, 6.416], [6.59, 2.408, 3.928], [3.164, 7.758, 8.72], [9.515, 7.231, 9.133], [0.237, 6.92, 2.793], [8.362, 5.456, 1.432], [2.165, 1.428, 2.285], [4.818, 5.469, 3.65], [0.717, 5.824, 10.446], [2.282, 4.267, 3.166], [9.585, 1.972, 3.943], [9.632, 0.88, 6.346], [5.897, 7.179, 2.245], [7.515, 2.489, 1.1], [4.568, 8.996, 0.544], [9.944, 10.034, 10.059], [3.931, 0.711, 7.406], [6.716, 5.706, 5.52], [5.156, 8.511, 7.263], [2.874, 0.337, 10.275], [8.21, 10.409, 4.254], [1.558, 8.527, 0.267], [5.854, 8.617, 4.763], [10.212, 10.296, 2.087], [4.867, 0.872, 1.944], [2.297, 2.968, 8.476], [9.128, 4.876, 3.761], [6.5, 7.749, 9.96], [4.869, 2.019, 9.844], [7.134, 10.166, 1.184], [5.624, 10.29, 9.264], [4.747, 3.551, 1.638], [4.139, 5.837, 6.413], [6.507, 0.324, 6.328], [2.775, 7.017, 2.85], [1.012, 0.467, 7.976]], "Zr": [[1.064, 0.179, 0.668], [9.6, 10.274, 8.027], [7.724, 1.635, 5.241], [7.913, 6.29, 10.237], [6.03, 1.351, 8.153], [1.642, 5.633, 1.627], [0.735, 3.744, 9.75], [1.522, 7.964, 4.021], [1.078, 7.475, 9.205], [6.017, 4.648, 7.157]]}}, "structure_relaxed_by_dft": {"cubic_cell_side_angstrom": 10.571, "positions_angstrom": {"Ga": [[3.645, 1.915, 5.91], [5.311, 3.738, 10.051], [6.055, 6.805, 4.097], [2.898, 2.993, 1.877], [3.616, 7.486, 6.902], [3.146, 8.084, 1.285], [6.416, 8.455, 1.114], [3.24, 5.081, 4.623], [7.652, 8.916, 5.081], [0.629, 5.325, 6.289], [10.006, 0.216, 3.835], [8.75, 3.683, 1.195], [8.995, 6.619, 2.693], [4.763, 0.319, 0.189], [8.607, 7.111, 7.48], [4.928, 9.807, 5.903], [8.536, 3.046, 8.394], [0.061, 3.572, 3.577], [1.504, 9.982, 6.369], [2.669, 1.182, 8.689], [0.469, 2.151, 6.541], [4.987, 8.482, 9.115], [8.816, 9.668, 0.923], [3.436, 0.333, 3.09], [3.043, 4.449, 7.625], [6.078, 2.277, 2.23], [4.936, 5.564, 1.686], [8.42, 4.933, 5.321]], "O": [[4.536, 4.727, 8.628], [8.465, 7.829, 1.151], [6.694, 3.316, 8.681], [8.118, 1.156, 8.443], [10.333, 3.161, 7.955], [0.344, 3.712, 5.458], [5.294, 2.726, 6.619], [7.37, 5.857, 8.115], [2.503, 9.409, 2.61], [1.79, 6.266, 5.171], [2.976, 3.673, 5.859], [1.837, 1.205, 5.653], [0.557, 8.656, 7.518], [0.523, 1.813, 10.476], [10.559, 3.852, 1.687], [2.323, 3.938, 0.451], [8.009, 7.385, 4.058], [8.36, 8.824, 6.844], [1.516, 5.555, 7.904], [9.061, 4.13, 9.903], [3.451, 6.252, 0.698], [9.545, 6.092, 6.276], [6.117, 5.161, 0.253], [0.473, 9.566, 4.749], [2.9, 8.802, 5.73], [4.253, 0.591, 4.694], [7.992, 3.432, 6.405], [6.617, 2.498, 3.93], [3.155, 7.757, 8.689], [9.478, 7.215, 9.093], [0.253, 6.949, 2.743], [8.269, 5.436, 1.482], [2.105, 1.411, 2.307], [4.764, 5.414, 3.636], [0.674, 5.811, 10.412], [2.108, 4.215, 3.192], [9.62, 2.011, 3.863], [9.628, 0.896, 6.31], [5.846, 7.147, 2.251], [7.439, 2.473, 1.068], [4.581, 8.953, 0.544], [9.927, 9.978, 10.013], [3.916, 0.66, 7.371], [6.709, 5.619, 5.443], [5.178, 8.457, 7.235], [2.889, 0.294, 10.28], [8.214, 10.399, 4.202], [1.555, 8.467, 0.269], [5.82, 8.594, 4.731], [10.195, 10.215, 2.086], [4.836, 0.874, 1.963], [2.247, 2.955, 8.457], [9.253, 4.883, 3.74], [6.506, 7.708, 9.916], [4.789, 2.002, 9.781], [7.085, 10.15, 1.161], [5.627, 10.253, 9.217], [4.69, 3.527, 1.666], [4.149, 5.816, 6.362], [6.506, 0.335, 6.272], [2.784, 6.975, 2.846], [1.02, 0.5, 7.959]], "Zr": [[1.076, 0.099, 0.675], [9.564, 10.25, 7.989], [7.76, 1.638, 5.198], [7.905, 6.242, 10.212], [6.017, 1.334, 8.104], [1.613, 5.644, 1.593], [0.67, 3.686, 9.81], [1.525, 7.957, 4.0], [1.071, 7.435, 9.148], [5.984, 4.639, 7.108]]}}, "run_times": ["melt and quench on the learned potential PET-MAD-S 1.6 (with VASP's single points, to correct its pressure), 6 runs (100 to 103 atoms): 1,911 to 4,071 s each on 16 vCPUs (AMD EPYC, Intel Xeon).", "r²SCAN+rVV10 relaxation in VASP, 6 runs (100 to 103 atoms): 550 to 1,011 s each on 16 vCPUs (AMD EPYC, Intel Xeon).", "r²SCAN response to a field in VASP, 4 runs (103 atoms): 1,505 to 1,764 s each on 16 vCPUs (AMD EPYC, Intel Xeon).", "r²SCAN+rVV10 force constants in VASP, 4 runs (103 atoms): 1,282 to 1,370 s each on 16 vCPUs (AMD EPYC, Intel Xeon).", "r²SCAN+rVV10 elastic constants in VASP, 6 runs (100 to 103 atoms): 1,629 to 2,778 s each on 16 vCPUs (AMD EPYC, Intel Xeon).", "HSE06 levels in VASP, 4 runs (103 atoms): 326 to 528 s each on 16 vCPUs (AMD EPYC, Intel Xeon).", "r²SCAN optical spectrum in VASP, 4 runs (103 atoms): 1,806 to 2,201 s each on 16 vCPUs (AMD EPYC, Intel Xeon)."]}